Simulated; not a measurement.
{"formula": "Sc2Ti2Ge2C", "space_group": "I4/mmm", "property": "magnetic ordering temperature, exchange couplings and magnons", "method": {"name": "r²SCAN linear response, with a classical Monte Carlo", "program": "The DFT code and UppASD 6.0.2"}, "notes": ["The spins are turned slightly, with all the electrons free to relax, and the energy is mapped on E = −Σ J e·e over pairs of unit vectors, so a positive J favours parallel spins.", "The Curie–Weiss temperature is much rougher than an ordering temperature, and can have the wrong sign where couplings compete.", "A coupling's neighbours are the number of such pairs that an atom of its first site has, on average."], "caution": "Some of these results are doubtful; see the notes after them.", "structure": {"cell": {"a": 4.098, "c": 14.139}, "sites": [["Sc", "4e", 0, 0, 0.1639], ["Ti", "4c", 0, 0.5, 0], ["Ge", "4e", 0, 0, 0.3648], ["C", "2a", 0, 0, 0]], "relaxed_in": "r²SCAN", "starting_structure": "a calculated one from the Alexandria database"}, "values": {"curie_temperature_K": 219, "mean_field_temperature_K": 269, "curie_weiss_temperature_K": 269, "model_keeps_the_order": true, "magnon_bandwidth_meV": 267, "mean_spins_with_what_they_induce_μB": {"Ti": 0.85}, "chief_couplings": [{"pair": "Ti–Ti", "distance_Å": 2.9, "neighbours": 4, "J_meV": 7.0}, {"pair": "Ti–Ti", "distance_Å": 4.1, "neighbours": 2, "J_meV": 10.5}, {"pair": "Ti–Ti", "distance_Å": 4.1, "neighbours": 2, "J_meV": -3.8}, {"pair": "Ti–Ti", "distance_Å": 5.8, "neighbours": 4, "J_meV": 3.2}, {"pair": "Ti–Ti", "distance_Å": 6.48, "neighbours": 8, "J_meV": -0.35}, {"pair": "Ti–Ti", "distance_Å": 7.07, "neighbours": 2, "J_meV": 1.8}, {"pair": "Ti–Ti", "distance_Å": 8.17, "neighbours": 8, "J_meV": 0.9}, {"pair": "Ti–Ti", "distance_Å": 8.2, "neighbours": 2, "J_meV": -0.8}, {"pair": "Ti–Ti", "distance_Å": 8.2, "neighbours": 2, "J_meV": 0.7}]}, "ground_state": {"method": "r²SCAN", "program": "dft", "energy_above_hull_meV_per_atom": 26, "magnetic_order": "ferromagnetic"}, "notes_on_the_results": {"notes": ["In this calculation it is a metal. The moment on Sc (0.28 μB) counts as induced, and not as a spin. Induced moments are by Hirshfeld's partitioning.", "All of one atom's couplings add up to: Ti +69.6 meV. The model fades them out between 12 and 24 Å, and each sum is of the faded ones, though the chief couplings are given whole.", "In the model this order is stable against every small turn, so no spiral, canting or other order lies lower.", "Moments this small change their size as they turn, which the model leaves out, so the temperatures may be wrong by a factor of two or more.", "The magnons are from linear spin-wave theory without anisotropy, and the stiffness D of ħω = Dq² is 645 meV Å². That is an exchange stiffness A of 3.7 pJ/m. But the long waves depend too much on distant couplings for that to be given as a value. The higher magnons would be broadened by the electrons' spin flips. The model holds these small moments at a fixed size, so its magnons may be far off.", "The response is on a k-mesh of 864 points, with a smearing of 0.1 eV.", "A metal's distant couplings converge slowly. In our test on 142 metals of up to 16 atoms, by the force theorem, a k-mesh 1.5 times as fine, with the couplings faded out by 36 Å, changed the mean-field temperature by a median 1%. It changed those stiffnesses and magnon speeds that we would give as values by a median 3%, and one in ten by over 14%, and it reversed the order's stability against small turns in 9 of the metals.", "The remaining notes are on the crystal's structure and ground state.", "DFT often gives a metal weak moments that the real one lacks, so this one's may not be real."]}, "run_times": {"this_property": ["r²SCAN single point (7 atoms, 147 k-points, spin-polarised, light settings): 13 s on 4 vCPUs (Intel Xeon).", "r²SCAN single point with exchange couplings (7 atoms, 864 k-points, spin-polarised): 11 min on 8 vCPUs (Intel Xeon).", "UppASD, classical Heisenberg Monte Carlo temperature scan with the model's ground state and spin waves (2 spins and 970 couplings per cell, supercells of some thousands of spins): 7.0 min on 2 vCPUs (AMD EPYC).", "Together these used 99 vCPU-minutes."]}}